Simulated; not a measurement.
{"formula": "Mg2Pd2In", "space_group": "R-3m", "property": "orbital make-up of the electronic states", "method": {"name": "r²SCAN, with Löwdin's projections of the states", "program": "our DFT code", "known_error": "In our tests on 61 crystals, our DFT code and VASP agreed within 0.05 eV on a centre and 1 point on a share nine times in ten, but another choice of orbitals often changes a share by 10 to 60% of itself, and typically moves a centre by 0.1 eV, or by 0.3 for an early metal's d and 0.7 for a metal's p."}, "notes": ["Our DFT code projects the states on free atoms' orbitals, made orthogonal by Löwdin's method, and our own script averages over energy, so counts and shares are approximate.", "A shell's centre is the mean energy of the middle 80% of its filled states, over all its element's atoms, and its marks are the means around their 10% and 90% points. Its count includes its share of the bonds, so a formally empty shell has one too.", "Energies are from the Fermi level, and states are counted down to −12 eV, or −17 for In 5s and In 5p. A shell may have gaps between its marks, so its centre is a mean and needn't be a level. Weight in a distant band can pull a mark far out, and the centre too.", "Densities of states are of both spins, and are converged to about 5%, except beside narrow peaks and in dips. Those at the Fermi level are averaged over about 0.1 eV, so beside a steep edge they take in its tail.", "The rest of the states lies in shells that aren't named, such as most elements' outer s, or in no orbital, as between the atoms. Most metals' empty p shells aren't projected on, so their neighbours' counts and shares take in part of that weight.", "These states are calculated without spin–orbit coupling, which would split In 5p."], "values": {"filled_shells": {"Pd 4d": {"electrons_per_atom": 9.5, "centre_eV": -3.19, "lower_mark_eV": -4.4, "upper_mark_eV": -1.9}, "In 5s": {"electrons_per_atom": 1.4, "centre_eV": -6.03, "lower_mark_eV": -8.1, "upper_mark_eV": -1.4}, "In 5p": {"electrons_per_atom": 2.8, "centre_eV": -3.16, "lower_mark_eV": -5.5, "upper_mark_eV": -0.4}}, "states_at_the_fermi_level_per_eV_per_atom": 0.34, "mean_states_per_eV_per_atom_in_ranges_from_the_fermi_level": {"−1.5 to 0 eV": 0.34, "−0.3 to 0 eV": 0.37, "0 to 0.3 eV": 0.32, "0 to 1.5 eV": 0.27}, "shares_at_the_fermi_level_percent": {"In 5p": 42, "Pd 4d": 26, "In 5s": 3, "the rest": 28}, "states_at_the_fermi_level_per_eV_per_atom_of_its_element": {"Pd 4d": 0.22, "In 5s": 0.057, "In 5p": 0.72}}, "structure": {"cell": {"a": 4.529, "c": 14.614}, "sites": [["Mg", "6c", 0, 0, 0.2142], ["Pd", "6c", 0, 0, 0.4031], ["In", "3a", 0, 0, 0]], "relaxed_in": "r²SCAN", "starting_structure": "a calculated one from the Alexandria database"}, "ground_state": {"method": "r²SCAN", "program": "our DFT code", "energy_above_hull_meV_per_atom": 28, "magnetic_order": "none"}, "notes_on_the_results": {"notes": ["Within 1.5 eV of the Fermi level the density of states, per eV and atom and averaged over about 0.1 eV, is highest (0.46) at the lower end of that range. Within 1.5 eV of the Fermi level it is lowest (0.18) at the upper end of that range."]}, "run_times": {"this_property": ["Our DFT code, r²SCAN single point with density of states (5 atoms, 9×9×9 k-mesh, 17×17×17 k-mesh for the density of states): 10 s on 16 vCPUs (AMD EPYC)."]}}